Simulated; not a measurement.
{"material": "amorphous Zr₈₈Ti₁₂ oxide", "family": "amorphous high-κ oxides", "design": {"base": "Zr", "second": "Ti", "second_percent": 12, "third": null, "third_percent": 0, "fourth": null, "fourth_percent": 0, "nitrogen": 0}, "nominal_atomic_percent": {"O": 66.67, "Ti": 4.0, "Zr": 29.33}, "method": "The learned potential PET-MAD-S 1.6 cooled 6 melts of about 99 atoms (starting temperature 3500 to 4000 K) at 78 to 240 K/ps, with its pressure corrected to DFT's, to 45% of their starting temperature, and then to 300 K in a few ps. r²SCAN+rVV10 then relaxed each glass's atoms and volume at 0 K. Springs kept the hot anions from pairing. So fast a quench leaves more disorder than a real glass has, and the composition may really crystallise or unmix. VASP then calculated the cells in r²SCAN+rVV10 at one k-point, without spin. A cell counts as relaxed if no force is over 0.15 eV/Å. A learned potential proposes how the ions follow a strain or a field, and directions in which it slides are pinned. That can leave one cell's modulus a fifth too high. The moduli are Voigt's averages, an upper bound. Neighbours are counted within 1.32 times the cation's usual distance to its three nearest anions, and their means are over the cations. The mean bond length averages each kind of bond's median. The formation energy is from the elements' crystals and molecules, whose runs had their own cutoff and k-meshes, with no correction. The electrons' responses are plain r²SCAN's. The spectrum is of independent electrons on a finer mesh, with the empty bands raised by HSE06's shift. Tauc's line is fitted where α is 30,000 to 200,000 per cm, and no gap is given where it ends well below the cells' lowest transitions. The index is at 633 nm, from ε∞ in a finite field, with that spectrum's dispersion.", "check_against_measurements": {"summary": "Against measurements on dense films and bulk glasses of oxides and oxynitrides, this method's mean error, and its root-mean-square error in a change, were: density 1% low and 5% (45 cases); Young's modulus 18% low and 21% (29 cases); index 1% high and 3% (34 cases); dielectric constant κ 3% low and 37% (76 cases); Tauc gap 13% low and 23% (31 cases, and 1 with no value). Over amorphous materials of all sorts, they were 1% high and 2% for 50 bond lengths, and 1% high and 13% for 53 coordination numbers. No formation energy or thermal conductivity was compared.", "properties": {"density": {"bar": "met", "least_change_taken_as_resolved": "12%"}, "Young's modulus": {"bar": "missed, with an error in a change of 21% (23% among films), against a bar of 11% and 64% for predicting no change", "least_change_taken_as_resolved": "26%"}, "refractive index": {"bar": "missed, with an error in a change of 4.1% among films, against a bar of 3.5% and 19% for predicting no change", "least_change_taken_as_resolved": "7%"}, "dielectric constant κ": {"bar": "missed, with an error in a change of 37% (45% among films), against a bar of 15% and 90% for predicting no change", "least_change_taken_as_resolved": "57%"}, "Tauc gap": {"bar": "missed, with an error in a change of 23%, against a bar of 9% and 39% for predicting no change", "least_change_taken_as_resolved": "26%"}, "mean bond length": {"bar": "missed, with an error in a change of 2.7% among films, against a bar of 2% and 22% for predicting no change", "least_change_taken_as_resolved": "4%"}, "mean coordination number": {"bar": "missed, with an error in a change of 13% (15% among films), against a bar of 10% and 69% for predicting no change", "least_change_taken_as_resolved": "17%"}}}, "known_limit": "In the comparison with measurements, five of nine films with much La or Zr had a calculated κ of 1.6 to 1.8 times the measured one, though two of LaLuO₃ had a third too little. So a rise in κ that comes from adding either may not be real.", "density_g_per_cm3": {"mean": 5.298, "standard_error": 0.079, "cells": 6}, "youngs_modulus_gpa": {"mean": 140.558, "standard_error": 6.821, "cells": 6}, "refractive_index": {"mean": 2.218, "standard_error": 0.026, "cells": 4}, "static_dielectric_constant": {"mean": 24.279, "standard_error": 1.882, "cells": 4}, "tauc_gap_ev": {"mean": 4.465, "standard_error": 0.077, "cells": 4}, "mean_coordination": {"mean": 6.429, "standard_error": 0.101, "cells": 6}, "mean_bond_length_angstrom": {"mean": 2.114, "standard_error": 0.006, "cells": 6}, "formation_energy_ev_per_atom": {"mean": -3.617, "standard_error": 0.006, "cells": 6}, "reuss_lower_bound_on_youngs_modulus_gpa": 126.015, "neighbours": {"O": {"Ti": {"number": 0.328, "median_distance_angstrom": 1.92}, "Zr": {"number": 2.886, "median_distance_angstrom": 2.136}}, "Ti": {"O": {"number": 5.417, "median_distance_angstrom": 1.92}}, "Zr": {"O": {"number": 6.569, "median_distance_angstrom": 2.136}}}, "spectrum": {"note": "Near and below the gap it includes the defect states that so fast a quench leaves.", "photon_energy_ev": [3.5, 4.0, 4.5, 5.0, 5.5, 6.0, 6.5, 7.0, 7.5], "epsilon_2": [0.0, 0.0, 0.02, 0.352, 1.137, 2.194, 3.598, 4.985, 5.856]}, "notes_on_the_results": {"remarks": ["1 of the 6 melts showed Bragg peaks at first, and ended amorphous only when cooled again, faster.", "HSE06's highest filled and lowest empty levels at Γ, which may be a defect's, lie 4.49, 4.79, 4.32, 4.69 eV apart in the cells. It puts the six levels on each side of the gap 1.21 eV further apart, on average, than r²SCAN does.", "Tauc's line is fitted to the cells' mean r²SCAN spectrum of independent electrons, raised by that much, where α is 30,000 to 200,000 cm⁻¹. α first reaches 10,000 cm⁻¹ at 4.75 eV and 100,000 cm⁻¹ at 5.45 eV.", "The cells' own indices are 2.192, 2.158, 2.275, 2.244, and those cells' mean density is 5.321 g/cm³."]}, "run_times": ["melt and quench on the learned potential PET-MAD-S 1.6 (with VASP's single points, to correct its pressure), 6 runs (99 atoms): 3,525 to 5,193 s each on 4 vCPUs (Intel Xeon).", "r²SCAN+rVV10 relaxation in VASP, 6 runs (99 atoms): 268 to 583 s each on 16 vCPUs (AMD EPYC, Intel Xeon).", "r²SCAN response to a field in VASP, 4 runs (99 atoms): 1,448 to 2,965 s each on 16 vCPUs (AMD EPYC).", "r²SCAN+rVV10 force constants in VASP, 4 runs (99 atoms): 513 to 1,031 s each on 16 vCPUs (AMD EPYC, Intel Xeon).", "r²SCAN+rVV10 elastic constants in VASP, 6 runs (99 atoms): 944 to 2,569 s each on 16 vCPUs (AMD EPYC, Intel Xeon).", "HSE06 levels in VASP, 4 runs (99 atoms): 163 to 235 s each on 16 vCPUs (AMD EPYC, Intel Xeon).", "r²SCAN optical spectrum in VASP, 4 runs (99 atoms): 522 to 876 s each on 16 vCPUs (AMD EPYC, Intel Xeon)."]}